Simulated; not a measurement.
{"formula": "Hf3Co8Pd", "space_group": "R3m", "property": "magnetic moments under pressure", "method": {"name": "r²SCAN, from cells of slightly less and more volume with the shape and atoms relaxed, at 0 K", "program": "dft", "known_error": "In our tests of r²SCAN on three strongly magnetic metals, the net moment's fall with pressure was within 12% of the measured one in two of them, but three times too small in YFe₂, and in 29 crystals whose d ln m/d ln V was 1 or more, another meta-GGA found no magnetic order in half, and typically differed by a factor of two in the rest."}, "notes": ["The values leave out spin–orbit coupling.", "The remaining notes are on the crystal's structure and ground state.", "r²SCAN puts the magnetic metals Cr, Fe and Co too low in energy beside many of their compounds, so one that has been made can seem unstable, most of all where that element is among its competing phases.", "r²SCAN can give a metal moments that are too large, or that the real one lacks, and can choose the wrong order."], "values": {"log_moment_slope_with_log_volume": 1.12, "hydrostatic_bulk_modulus_GPa": 180}, "structure": {"cell": {"a": 4.848, "c": 23.576}, "sites": [["Hf", "3a", 0, 0, 0], ["Hf", "3a", 0, 0, 0.1297], ["Hf", "3a", 0, 0, 0.5142], ["Co", "3a", 0, 0, 0.32], ["Co", "3a", 0, 0, 0.8184], ["Co", "9b", 0.1664, 0.8336, 0.402], ["Co", "9b", 0.17, 0.83, 0.9015], ["Pd", "3a", 0, 0, 0.6339]], "relaxed_in": "r²SCAN", "starting_structure": "a calculated one, made by putting other elements into a structure from the Materials Project or the Crystallography Open Database and relaxing it with the learned potential PET-OMat"}, "ground_state": {"method": "r²SCAN", "program": "dft", "energy_above_hull_meV_per_atom": 36, "magnetic_order": "ferromagnetic"}, "notes_on_the_results": {"notes": ["With 2% less and more volume (steps of 0.02 in ln V), and the shape and atoms relaxed, in the same magnetic order, the pressure changes by +3.76 and −3.45 GPa, which is a bulk modulus of 180 GPa. Each 1% of volume changes a by 0.34% and c by 0.31%.", "The integral of the spin density's size, which is 1.29 μB per atom, changes by −2.30% when squeezed and by +2.17% when stretched, so d ln m/d ln V is 1.12. The net moment changes by −0.184 and +0.164 μB per formula unit."]}, "run_times": {"this_property": ["r²SCAN relaxation in a fixed cell, 5 runs (12 atoms, 500 k-points, spin-polarised): from 76 s (3 steps) to 1.9 min (4 steps) on 16 vCPUs (Intel Xeon), summing to 7.7 min."]}}